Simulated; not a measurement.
{"formula": "Eu2GeS4", "space_group": "P2_1/m", "property": "refractive index and optical absorption", "method": {"name": "r²SCAN by independent particles, moved to HSE06's gap, without excitons, local fields, phonons or spin–orbit coupling", "program": "dft", "known_error": "We have no test on magnets, and in our tests on 54 other crystals with direct gaps over 1.2 eV, it missed the refractive index measured below the gap by 3% on average."}, "notes": ["The onsets share the error of HSE06's gap. In our tests on three rock-salt chalcogenides of divalent europium, HSE06's gap was 1 to 1.5 eV narrower than the measured one, and we have no test on its other compounds.", "Coordinates of k are in the reciprocal axes of the conventional cell.", "The remaining notes are on the crystal's structure and ground state.", "A real form can lie above another if it is made at high pressure or temperature. DFT can also misrank two forms, as r²SCAN puts rutile above anatase, and hcp Co above bcc.", "r²SCAN can make the volume of a compound of divalent Eu 5% too small.", "r²SCAN puts europium's filled 4f states too high, so the real gap may be much wider than r²SCAN's.", "r²SCAN can choose the wrong magnetic order, or give one to a crystal that really has none."], "caution": "Some of these results are doubtful; see the notes after them.", "structure": {"cell": {"a": 6.674, "b": 6.657, "c": 8.076, "beta": 107.93}, "sites": [["Eu", "2e", 0.2217, 0.25, 0.0547], ["Eu", "2e", 0.2606, 0.25, 0.5651], ["Ge", "2e", 0.7684, 0.25, 0.1973], ["S", "2e", 0.5773, 0.25, 0.3778], ["S", "2e", 0.5898, 0.25, 0.9173], ["S", "4f", 0.0072, 0.0041, 0.7427]], "relaxed_in": "r²SCAN", "starting_structure": "a calculated one from the Materials Project"}, "values": {"refractive_index_at_long_wavelengths": 2.36, "electronic_permittivity": 5.55, "refractive_index_at_589_nm": 2.69, "refractive_index_at_589_nm_by_polarisation": {"along b": 2.55, "nearly perpendicular to the bc plane": 2.65, "at 3° from c": 2.86}, "birefringence_at_long_wavelengths": 0.159, "birefringence_at_589_nm": 0.313, "abbe_number": null, "onset_of_direct_absorption_at_1_per_μm_eV": 1.99, "onset_above_band_gap_eV": 0.07, "onset_of_direct_absorption_at_10_per_μm_eV": 2.39, "direct_absorption_at_589_nm_per_μm": 3.9, "efficiency_of_an_ideal_solar_cell_0.5_μm_thick_by_direct_absorption_percent": 22.1}, "ground_state": {"method": "r²SCAN", "program": "dft", "energy_above_hull_meV_per_atom": 7, "magnetic_order": "ferromagnetic"}, "notes_on_the_results": {"notes": ["Every transition is moved up by 1.70 eV, which makes the least direct gap 1.96 eV, as in HSE06. The band gap in HSE06 is 1.92 eV, and without phonons nothing is absorbed between the two.", "The transition across r²SCAN's least direct gap, at the zone-boundary point k = (0.5, 0, 0), is weak: its Kane energy 2|p|²/m is 0.03 eV, as a mean over polarisations. No transition at that point up to 3.0 eV higher has a mean Kane energy of 1 eV.", "The polarisations' onsets lie close together: their spread, from where one reaches 1 per μm to where all do, is 0.05 eV.", "Up to 9 eV, the mean ε₂, smoothed by 0.1 eV, has peaks of 3.5 at 2.7 eV, 1.5 at 3.7 eV and 10 at 8.6 eV.", "Light of 589 nm lies above the direct gap, so the index there is the real part of a complex one, which we haven't tested and which can change fast with the wavelength. The mean index rises by 0.0888 from 656 to 486 nm, for an Abbe number of 19.0, which doesn't count, since the crystal absorbs at or near those wavelengths.", "Sunlight (AM1.5G) offers 16.4 mA/cm² above the band gap of 1.92 eV, of which a film 500 nm thick on a mirror, with no reflection at its front, absorbs 14.8. With only the radiative loss of a perfect absorber with that gap, a film's efficiency would be 22.1%. That is as uncertain as the absorption near the edge.", "The shift exceeds the gap that it corrects, so the strength of the absorption near the edge is uncertain. Where that absorption is strong, the index is uncertain too, even at long wavelengths. In a magnet one shift for all transitions is crude, and those within an ion's own shell, which colour many such crystals, are missing. r²SCAN misplaces the f levels of Eu, so the transitions from or to them are unreliable.", "The remaining notes are on the crystal's structure and ground state.", "The crystal lies 7 meV per atom above another structure of this formula, one from the Materials Project in space group P2_1."]}, "run_times": {"this_property": ["HSE06 single point with band energies (14 atoms, 24 k-points, bands at 5 k-points, spin-polarised): 39 s on 16 vCPUs (AMD EPYC).", "r²SCAN single point with independent-particle optics (14 atoms, 120 k-points, 60-point k-mesh for the optics, 197 bands, k·p interpolation between the k-points, spin-polarised): 64 s on 16 vCPUs (AMD EPYC).", "r²SCAN single point with independent-particle optics (14 atoms, 120 k-points, 1 k-point for the optics, 66 empty bands, spin-polarised): 55 s on 16 vCPUs (AMD EPYC).", "Together these used 42 vCPU-minutes."]}}